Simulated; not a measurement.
{"formula": "Cs2AgF4", "space_group": "Cmce", "property": "formation and cohesive energy", "units": {"formation energy": "eV per atom", "cohesive energy": "eV per atom"}, "notes": ["These energies are for 0 K, without zero-point motion, and without spin–orbit coupling unless their method names it.", "The starting structure is a calculated one from the Materials Project, with 14 atoms in the primitive cell.", "An early structure has it in I4/mmm. This is the accepted orthorhombic one, with long and short Ag–F bonds in each layer.", "Each ground state has the lowest of a few collinear magnetic orders, which needn't be the real crystal's.", "A method without structure_from relaxed the crystal itself. Its time sums all of its runs on this crystal, with any search of magnetic orders. A method with structure_from starts from that ground state, whose runs its time leaves out, and so does one with relaxed_again_from, which then relaxes the crystal by its own method. Runs on elements and free atoms, which many crystals share, are mostly left out too. Machines differ, so like runs' times can differ severalfold. K-points are counted before symmetry."], "calculated": {"the local density approximation": [{"method": "LDA", "program": "our DFT code", "notes": ["Its PAW files were made for PBE, and in tests two programs' LDA formation energies typically differed by 0.01 eV per atom, and by 0.02 in oxides."], "values": {"formation energy": -2.281}, "magnetic_order": "none", "vCPU_hours": 26, "longest_run": "Our DFT code, LDA relaxation (28 atoms, 72 k-points, spin-polarised, 10 steps): 28 min on 16 vCPUs (Intel Xeon)", "notes_on_the_results": {"notes": ["Its relaxed structure has space group I4/mmm."]}}], "GGAs": [{"method": "BLYP", "program": "our DFT code", "values": {"formation energy": -2.181}, "magnetic_order": "ferromagnetic, undecided", "vCPU_hours": 1.1, "longest_run": "Our DFT code, BLYP single point (28 atoms, 80 k-points, spin-polarised): 69 s on 16 vCPUs (AMD EPYC)"}, {"method": "PBE", "program": "VASP 6.6.1", "values": {"formation energy": -2.1}, "magnetic_order": "ferromagnetic, undecided"}, {"method": "PBE", "program": "our DFT code", "values": {"formation energy": -2.096}, "magnetic_order": "ferromagnetic, undecided", "vCPU_hours": 1.5, "longest_run": "Our DFT code, PBE single point (28 atoms, 96 k-points, spin-polarised): 92 s on 16 vCPUs (AMD EPYC)"}, {"method": "PBEsol", "program": "our DFT code", "values": {"formation energy": -2.098}, "magnetic_order": "antiferromagnetic", "vCPU_hours": 1.3, "longest_run": "Our DFT code, PBEsol single point with band energies (28 atoms, 80 k-points, bands at 62 k-points, spin-polarised): 59 s on 16 vCPUs (AMD EPYC)"}, {"method": "PBEsol", "program": "VASP 6.6.1", "values": {"formation energy": -2.103}, "magnetic_order": "antiferromagnetic"}, {"method": "revPBE", "program": "our DFT code", "values": {"formation energy": -2.012}, "magnetic_order": "ferromagnetic, undecided", "vCPU_hours": 1.2, "longest_run": "Our DFT code, revPBE single point (28 atoms, 80 k-points, spin-polarised): 44 s on 16 vCPUs (Intel Xeon)"}, {"method": "RPBE", "program": "our DFT code", "values": {"formation energy": -2.026}, "magnetic_order": "ferromagnetic, undecided", "vCPU_hours": 1.7, "longest_run": "Our DFT code, RPBE single point (28 atoms, 72 k-points, spin-polarised): 52 s on 16 vCPUs (Intel Xeon)"}], "GGAs with dispersion forces": [{"method": "BEEF-vdW", "program": "VASP 6.6.1", "values": {"formation energy": -2.239}, "magnetic_order": "ferromagnetic, undecided"}, {"method": "optB86b-vdW", "program": "VASP 6.6.1", "values": {"formation energy": -2.238}, "magnetic_order": "antiferromagnetic"}, {"method": "optB88-vdW", "program": "VASP 6.6.1", "values": {"formation energy": -2.301}, "magnetic_order": "antiferromagnetic"}, {"method": "PBE+D3", "program": "our DFT code", "values": {"formation energy": -2.127}, "magnetic_order": "antiferromagnetic, undecided", "vCPU_hours": 2.4, "longest_run": "Our DFT code, PBE+D3 single point with band energies (28 atoms, 96 k-points, bands at 95 k-points, spin-polarised): 2.4 min on 16 vCPUs (Intel Xeon)"}, {"method": "rev-vdW-DF2", "program": "VASP 6.6.1", "values": {"formation energy": -2.213}, "magnetic_order": "antiferromagnetic"}, {"method": "revPBE+D3", "program": "our DFT code", "values": {"formation energy": -2.053}, "magnetic_order": "ferromagnetic, undecided", "vCPU_hours": 1.5, "longest_run": "Our DFT code, revPBE+D3 relaxation (14 atoms, 144 k-points, spin-polarised, 8 steps): 76 s on 16 vCPUs (Intel Xeon)"}, {"method": "rVV10", "program": "VASP 6.6.1", "values": {"formation energy": -2.264}, "magnetic_order": "antiferromagnetic"}, {"method": "vdW-DF-cx", "program": "VASP 6.6.1", "values": {"formation energy": -2.176}, "magnetic_order": "antiferromagnetic"}, {"method": "vdW-DF2", "program": "VASP 6.6.1", "values": {"formation energy": -2.375}, "magnetic_order": "ferromagnetic, undecided"}, {"method": "vdW-DF3-opt2", "program": "VASP 6.6.1", "values": {"formation energy": -2.238}, "magnetic_order": "antiferromagnetic"}], "meta-GGAs": [{"method": "LAK", "program": "VASP 6.6.1", "values": {"formation energy": -2.458}, "magnetic_order": "ferromagnetic, undecided"}, {"method": "MS2", "program": "VASP 6.6.1", "values": {"formation energy": -2.099}, "magnetic_order": "ferromagnetic, undecided"}, {"method": "revTPSS", "program": "VASP 6.6.1", "notes": ["In our tests this functional took one or more elements, which it isn't run on, to energies that seem too low by over 0.1 eV per atom. A compound could do the same."], "values": {"formation energy": -2.049}, "magnetic_order": "ferromagnetic, undecided"}, {"method": "r²SCAN", "program": "our DFT code", "values": {"formation energy": -2.323, "cohesive energy": 3.43}, "magnetic_order": "ferromagnetic, undecided", "vCPU_hours": 1.0, "longest_run": "Our DFT code, r²SCAN single point (28 atoms, 18 k-points, spin-polarised, light settings): 30 s on 4 vCPUs (Intel Xeon)"}, {"method": "r²SCAN", "program": "VASP 6.6.1", "values": {"formation energy": -2.333, "cohesive energy": 3.42}, "magnetic_order": "ferromagnetic"}, {"method": "r²SCAN", "program": "ABINIT 10.8.3", "notes": ["With this program's PAW files, the formation energies of some oxides, nitrides and fluorides lay 0.04 to 0.07 eV per atom from another program's in tests."], "values": {"formation energy": -2.314}, "magnetic_order": "ferromagnetic, undecided"}, {"method": "r²SCAN+D3", "program": "our DFT code", "values": {"formation energy": -2.341}, "magnetic_order": "ferromagnetic, undecided", "vCPU_hours": 1.5, "longest_run": "Our DFT code, r²SCAN+D3 single point with band energies (14 atoms, 128 k-points, bands at 45 k-points, spin-polarised): 45 s on 16 vCPUs (AMD EPYC)"}, {"method": "r²SCAN+D4", "program": "our DFT code", "values": {"formation energy": -2.334}, "magnetic_order": "ferromagnetic, undecided", "vCPU_hours": 1.2, "longest_run": "Our DFT code, r²SCAN+D4 single point with band energies (14 atoms, 128 k-points, bands at 97 k-points, spin-polarised): 61 s on 16 vCPUs (Intel Xeon)"}, {"method": "r²SCAN+rVV10", "program": "our DFT code", "values": {"formation energy": -2.366, "cohesive energy": 3.55}, "magnetic_order": "ferromagnetic, undecided", "vCPU_hours": 1.4, "longest_run": "Our DFT code, r²SCAN+rVV10 single point (28 atoms, 24 k-points, spin-polarised, light settings): 41 s on 16 vCPUs (Intel Xeon)"}, {"method": "r²SCAN-L", "program": "VASP 6.6.1", "notes": ["In our tests this functional took one or more elements, which it isn't run on, to energies that seem too low by over 0.1 eV per atom. A compound could do the same."], "values": {"formation energy": -2.237}, "magnetic_order": "ferromagnetic, undecided"}, {"method": "SCAN", "program": "VASP 6.6.1", "values": {"formation energy": -2.346}, "magnetic_order": "ferromagnetic, undecided"}], "hybrid functionals": [{"method": "B3LYP", "program": "our DFT code", "values": {"formation energy": -2.267}, "magnetic_order": "ferromagnetic, undecided", "vCPU_hours": 7.2, "longest_run": "Our DFT code, B3LYP single point (28 atoms, 18 k-points, spin-polarised): 4.9 min on 32 vCPUs (AMD EPYC)"}, {"method": "HSE06", "program": "our DFT code", "values": {"formation energy": -2.157}, "magnetic_order": "ferromagnetic, undecided", "vCPU_hours": 6.5, "longest_run": "Our DFT code, HSE06 single point (28 atoms, 18 k-points, spin-polarised): 3.8 min on 32 vCPUs (Intel Xeon)"}, {"method": "HSE06", "program": "VASP 6.6.1", "values": {"formation energy": -2.158}, "magnetic_order": "ferromagnetic, undecided"}, {"method": "HSE06+D3", "program": "our DFT code", "values": {"formation energy": -2.209}, "magnetic_order": "ferromagnetic, undecided", "vCPU_hours": 7.6, "longest_run": "Our DFT code, HSE06+D3 single point (28 atoms, 18 k-points, spin-polarised): 4.3 min on 32 vCPUs (Intel Xeon)"}, {"method": "HSEsol", "program": "our DFT code", "values": {"formation energy": -2.171}, "magnetic_order": "ferromagnetic, undecided", "vCPU_hours": 23, "longest_run": "Our DFT code, HSEsol relaxation (28 atoms, 18 k-points, spin-polarised, 5 steps): 17 min on 32 vCPUs (Intel Xeon)"}, {"method": "PBE0", "program": "our DFT code", "values": {"formation energy": -2.173}, "magnetic_order": "ferromagnetic, undecided", "vCPU_hours": 9.7, "longest_run": "Our DFT code, PBE0 relaxation (14 atoms, 36 k-points, spin-polarised, 6 steps): 7.7 min on 16 vCPUs (Intel Xeon)"}, {"method": "r²SCAN0", "program": "our DFT code", "values": {"formation energy": -2.348}, "magnetic_order": "ferromagnetic, undecided", "vCPU_hours": 7.2, "longest_run": "Our DFT code, r²SCAN0 single point (28 atoms, 18 k-points, spin-polarised): 4.8 min on 32 vCPUs (Intel Xeon)"}, {"method": "r²SCANh", "program": "our DFT code", "values": {"formation energy": -2.331}, "magnetic_order": "ferromagnetic, undecided", "vCPU_hours": 9.8, "longest_run": "Our DFT code, r²SCANh single point (28 atoms, 18 k-points, spin-polarised): 9.7 min on 32 vCPUs (Intel Xeon)"}]}, "without_a_value": [{"methods": ["AM05 in VASP"], "why": "It ran, and gave no value of this that we count. Its report says: Elemental F couldn't be calculated in AM05, so there is no formation energy."}, {"methods": ["OFR2 in VASP"], "why": "Our set-up doesn't run it."}]}